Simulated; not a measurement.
{"formula": "Ti2Ru3As2", "space_group": "R3m", "property": "surface energy and band edges", "of": {"face": "(1 0 -1 1)", "terminations": ["As, with Ru at 0.47 Å, Ti at 0.91 Å, Ru at 1.37 Å, As at 1.84 Å and Ru at 2.28 Å beneath it as cut", "Ti, with Ru at 0.46 Å, As at 0.90 Å, Ru at 1.38 Å, Ti at 1.84 Å and Ru at 2.28 Å beneath it as cut"]}, "method": {"name": "r²SCAN on a slab, with HSE06 for the band edges that are marked so", "program": "dft", "known_error": "In our tests on ten faces, ionisation energies were on average 0.4 eV off in HSE06 and 0.8 in r²SCAN, and up to 1.1 and 1.7 too low (MgO), and seven faces' affinities 0.3 and 0.4 eV off on average, and up to 0.9 and 1.2; the surface energy is untested."}, "notes": ["The band edges given are the crystal's own.", "The surface stress is rough: in our test on one face of a metal, it went from 0.8 to 1.9 N/m with the mesh and the thickness.", "The slab's two sides differ, so its energy and stress are their means, and any pair of numbers is in the order of the terminations.", "The slab is bare and stoichiometric. A learned potential (PET-OMat) chose its cut and starting positions, from which r²SCAN relaxed it, with its middle held. A reconstruction may have been missed."], "caution": "Some of these results are doubtful; see the notes after them.", "structure": {"cell": {"a": 4.211, "c": 20.565}, "sites": [["Ti", "3a", 0, 0, 0], ["Ti", "3a", 0, 0, 0.4889], ["Ru", "3a", 0, 0, 0.1227], ["Ru", "3a", 0, 0, 0.6173], ["Ru", "3a", 0, 0, 0.8719], ["As", "3a", 0, 0, 0.2523], ["As", "3a", 0, 0, 0.7403]], "relaxed_in": "r²SCAN", "starting_structure": "a calculated one from the Open Quantum Materials Database", "slab": {"atoms": 42, "thickness_A": 21.5, "surface_cell": {"a": 4.21, "b": 7.27, "gamma": 106.8}}}, "values": {"mean_surface_energy_J_per_m2": 2.04, "ionisation_energy_eV": [4.29, 3.17], "electron_affinity_eV": [3.72, 2.6], "ionisation_energy_hse06_eV": [4.42, 3.25], "electron_affinity_hse06_eV": [3.53, 2.35], "work_function_eV": [4.38, 3.27], "mean_tensile_surface_stress_averaged_over_directions_N_per_m": 1.8, "outer_atoms_move_out_from_slab_middle_A": [{"As": -0.06}, {"Ti": -0.09}]}, "ground_state": {"method": "r²SCAN", "program": "dft", "energy_above_hull_meV_per_atom": 29, "magnetic_order": "none"}, "notes_on_the_results": {"notes": ["The slab has no gap, because its faces have states of their own or charge passes between them. Moments or a larger reconstruction could open a gap and lower the energy.", "The band edges in HSE06 rest on its gap for the crystal, of 0.89 eV. In our tests on eight semiconductors of Ru or Ir, HSE06's gaps were 0.3 eV wider than measured on average, and r²SCAN's were the nearer in six.", "HSE06 was run on a mesh that is coarse for a slab with no gap, so its band edges are less sure.", "The cut breaks 13.6 Ru–As (2.52 to 2.63 Å), 13.6 Ti–Ru (2.52 to 2.64 Å) and 10.2 Ti–As (2.86 to 2.96 Å) bonds per nm², besides 6.8 Ru–Ru (2.92 to 2.97 Å) contacts, for the two new faces together.", "Another cut of this face gives 2.06 J/m², as the mean of its two sides.", "The remaining notes are on the crystal's structure and ground state.", "At its size, the gap in r²SCAN is typically 20 to 40% too narrow, by our tests, and can be under half the real one."]}, "run_times": {"this_property": ["The learned potential PET-OMat, first guess at the structure, which DFT may not use (7 atoms): 12 s on 4 vCPUs (AMD EPYC).", "The learned potential PET-OMat, screening and relaxations of candidate slabs, 3 runs (at most 128 atoms): from 54 s (1 face) to 3.6 min (14 faces) on 16 vCPUs (AMD EPYC), summing to 5.5 min.", "r²SCAN single point, 13 runs: from 8 s (14 atoms, 25 k-points, cell with vacuum) to 2.1 min (7 atoms, 1,976 k-points) on 4 vCPUs (AMD EPYC), summing to 10 min.", "r²SCAN single point, 22 runs: from 20 s (21 atoms, 169 k-points, cell with vacuum) to 5.7 min (84 atoms, 56 k-points, cell with vacuum) on 16 vCPUs, summing to 48 min.", "r²SCAN relaxation in a fixed cell (14 atoms, 36 k-points, cell with vacuum, 6 steps): 23 s on 4 vCPUs (AMD EPYC).", "r²SCAN relaxation in a fixed cell, 14 runs (cell with vacuum): from 16 s (14 atoms, 81 k-points, 4 steps) to 6.8 min (84 atoms, 25 k-points, 6 steps) on 16 vCPUs, summing to 29 min.", "HSE06 single point with band energies (7 atoms, 196 k-points, bands at 2 k-points): 53 s on 16 vCPUs (AMD EPYC).", "r²SCAN single point with band energies (7 atoms, 196 k-points, bands at 1 k-point): 8 s on 4 vCPUs (AMD EPYC).", "HSE06 single point, 5 runs (cell with vacuum): from 26 s (14 atoms, 25 k-points) to 7.0 min (56 atoms, 9 k-points) on 16 vCPUs, summing to 18 min.", "Together these used 28 vCPU-hours.", "These runs were for 5 cuts of its faces together."]}}